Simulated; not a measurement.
{"material": "amorphous Si₄₁H₃₃C₂₆ at 2.101 g/cm³", "family": "covalent amorphous films", "design": {"base": "Si", "second": "C", "second_percent": 26, "third": "H", "third_percent": 33, "fourth": null, "fourth_percent": 0, "packing": 93}, "nominal_atomic_percent": {"C": 26.0, "H": 33.0, "Si": 41.0}, "method": "One cell of this glass, which learned potentials quenched from the melt and DFT then relaxed. One cell's values scatter about the glass's. Springs hindered gas molecules from forming while it was hot, and where there is Si they also hinder any O from bonding to C or H. The density is an input. So fast a quench leaves far more dangling bonds than a real film has, and the composition may really crystallise or unmix. VASP then calculated the cells in r²SCAN+rVV10 at one k-point, without spin. A cell counts as relaxed if no force is over 0.15 eV/Å. A learned potential proposes how the ions follow a strain or a field, and directions in which it slides are pinned. That can leave one cell's modulus a fifth too high. The moduli are Voigt's averages, an upper bound. Neighbours are counted within 0.4 Å of the sum of their covalent radii but not across four-membered rings, and their means are over the atoms other than hydrogen. The mean bond length averages each kind of bond's median, and leaves out bonds to hydrogen. The formation energy is from the elements' crystals and molecules, whose runs had their own cutoff and k-meshes, with no correction. The electrons' responses are plain r²SCAN's. The spectrum is of independent electrons on a finer mesh, with the empty bands raised by HSE06's shift. The index is at 633 nm, from ε∞ in a finite field, with that spectrum's dispersion. A defect's absorption can pull a cell's index below √ε∞.", "check_against_measurements": {"summary": "Against measurements on deposited films, at their measured densities, this method's mean error, and its root-mean-square error in a change, were: Young's modulus 15% high and 31% (9 cases, and 4 with no value); index 31% high and 76% (10 cases, and 7 with no value); dielectric constant κ 4% low and 23% (13 cases, and 1 with no value). Over amorphous materials of all sorts, they were 1% high and 2% for 50 bond lengths, and 1% high and 13% for 53 coordination numbers. The index did no better than predicting no change. No formation energy or thermal conductivity was compared.", "properties": {"Young's modulus": {"bar": "missed, with an error in a change of 31%, against a bar of 22% and 143% for predicting no change", "least_change_taken_as_resolved": "37%"}, "dielectric constant κ": {"bar": "missed, with an error in a change of 23%, against a bar of 15% and 40% for predicting no change", "least_change_taken_as_resolved": "27%"}, "mean bond length": {"bar": "missed, with an error in a change of 2.7% among films, against a bar of 2% and 22% for predicting no change", "least_change_taken_as_resolved": "4%"}, "mean coordination number": {"bar": "missed, with an error in a change of 13% (15% among films), against a bar of 10% and 69% for predicting no change", "least_change_taken_as_resolved": "17%"}}, "failed": {"refractive index": "an error in a change of 76%, against a bar of 3.5% and 18% for predicting no change"}}, "caution": "Some of these results are doubtful; see the notes after them.", "atoms_in_the_cell": {"C": 33, "H": 42, "Si": 52}, "density_g_per_cm3": 2.101, "youngs_modulus_gpa": 108.393, "mean_coordination": 4.0, "mean_bond_length_angstrom": 1.965, "formation_energy_ev_per_atom": 0.075, "pressure_gpa": -1.489, "bulk_modulus_gpa": 57.541, "shear_modulus_gpa": 45.695, "hse06_gap_between_levels_at_gamma_ev": 0.927, "failures": ["It gave no response to a field. Its ε∞ was very uneven or far too large, as a level in the gap can make it, and is left out."], "structure_from_the_learned_potential": {"cubic_cell_side_angstrom": 11.45, "positions_angstrom": {"C": [[10.006, 3.864, 8.275], [9.816, 1.211, 3.43], [0.095, 4.027, 11.016], [1.626, 8.246, 6.187], [1.796, 9.624, 0.592], [4.11, 0.075, 1.574], [0.562, 3.527, 3.763], [0.661, 10.463, 8.002], [1.963, 8.151, 9.395], [2.621, 1.183, 6.848], [9.719, 6.095, 9.706], [1.154, 5.777, 8.202], [0.755, 6.754, 0.026], [0.13, 0.288, 10.928], [3.823, 7.853, 4.755], [3.17, 10.85, 4.562], [2.344, 4.857, 1.844], [8.283, 0.034, 5.283], [2.629, 2.242, 0.242], [6.572, 1.945, 2.785], [11.432, 10.218, 4.735], [3.991, 6.78, 7.614], [3.386, 2.399, 3.597], [10.535, 9.004, 10.378], [10.541, 1.116, 6.587], [1.113, 2.091, 8.857], [3.726, 9.842, 7.467], [3.349, 5.361, 10.359], [2.993, 11.256, 9.802], [1.171, 0.629, 2.448], [0.947, 7.565, 3.123], [10.539, 9.967, 1.883], [2.585, 5.373, 5.155]], "H": [[5.023, 8.647, 9.479], [5.476, 3.381, 4.945], [5.382, 7.537, 2.341], [5.166, 0.802, 8.079], [9.769, 11.322, 9.071], [9.135, 6.207, 4.827], [4.909, 1.226, 5.523], [9.752, 8.148, 3.801], [7.018, 5.906, 3.794], [7.833, 5.462, 7.933], [7.189, 9.249, 3.909], [8.026, 1.144, 7.973], [6.165, 2.738, 8.563], [6.2, 8.457, 7.44], [4.892, 6.022, 1.127], [5.669, 6.691, 9.773], [5.361, 5.509, 5.491], [8.016, 10.71, 2.675], [6.805, 3.038, 6.568], [9.06, 8.217, 8.117], [4.479, 9.392, 11.352], [0.091, 4.32, 3.163], [7.971, 8.156, 10.197], [10.389, 8.694, 6.689], [8.691, 0.919, 10.533], [5.183, 4.331, 2.846], [8.302, 9.86, 0.315], [5.981, 10.077, 5.791], [7.207, 6.469, 6.126], [7.132, 2.733, 2.244], [10.952, 5.529, 5.095], [3.752, 3.012, 8.586], [9.613, 5.51, 2.907], [8.874, 10.374, 7.569], [3.026, 4.375, 9.99], [8.963, 0.518, 0.979], [6.645, 0.413, 0.408], [8.036, 8.887, 6.073], [7.853, 5.093, 1.27], [9.187, 7.765, 0.963], [5.731, 11.213, 3.707], [10.175, 6.34, 7.02]], "Si": [[11.395, 2.027, 2.819], [11.353, 4.125, 5.395], [2.2, 8.83, 2.253], [10.964, 10.59, 9.528], [3.831, 0.173, 8.038], [4.492, 10.597, 3.182], [6.104, 3.792, 9.607], [10.741, 5.613, 8.174], [0.213, 9.389, 6.444], [10.189, 0.194, 4.945], [10.971, 8.893, 3.392], [1.858, 6.341, 9.965], [2.361, 4.041, 3.661], [5.184, 3.017, 3.551], [9.317, 5.035, 1.539], [0.529, 10.904, 1.093], [10.057, 1.43, 10.801], [11.075, 2.982, 9.5], [0.782, 0.817, 7.459], [1.987, 7.165, 4.692], [9.575, 9.132, 0.528], [1.705, 4.63, 6.724], [4.74, 5.731, 9.112], [5.674, 1.141, 1.272], [4.368, 8.334, 3.064], [7.899, 3.354, 5.616], [8.477, 4.738, 9.076], [1.468, 6.5, 1.709], [3.463, 1.124, 5.173], [3.202, 9.353, 5.75], [2.106, 7.298, 7.729], [7.788, 5.657, 5.038], [10.444, 3.068, 0.917], [0.849, 8.482, 10.843], [2.828, 1.383, 1.985], [9.291, 11.313, 2.253], [1.485, 3.622, 0.655], [8.841, 0.309, 7.058], [3.461, 10.454, 0.053], [10.694, 5.679, 11.225], [4.847, 8.455, 8.031], [4.158, 6.291, 5.769], [7.338, 9.887, 5.235], [1.533, 10.72, 3.716], [1.764, 1.135, 10.337], [2.29, 9.824, 8.747], [7.999, 1.559, 4.105], [9.914, 2.941, 6.648], [2.505, 2.783, 7.79], [4.601, 2.863, 0.045], [3.93, 5.0, 0.687], [9.273, 7.87, 9.53]]}}, "structure_relaxed_by_dft": {"cubic_cell_side_angstrom": 11.45, "positions_angstrom": {"C": [[10.02, 3.867, 8.286], [9.804, 1.202, 3.435], [0.037, 3.94, 11.109], [1.627, 8.257, 6.174], [1.795, 9.623, 0.57], [4.1, 0.083, 1.569], [0.539, 3.55, 3.766], [0.677, 10.467, 7.996], [1.962, 8.162, 9.373], [2.636, 1.196, 6.842], [9.716, 6.091, 9.715], [1.168, 5.776, 8.199], [0.746, 6.722, 11.441], [0.131, 0.314, 10.927], [3.835, 7.847, 4.738], [3.155, 10.848, 4.542], [2.36, 4.826, 1.84], [8.27, 0.045, 5.312], [2.695, 2.253, 0.182], [6.566, 1.943, 2.78], [11.422, 10.229, 4.742], [3.986, 6.792, 7.611], [3.387, 2.402, 3.586], [10.525, 9.028, 10.36], [10.553, 1.125, 6.587], [1.127, 2.109, 8.847], [3.743, 9.847, 7.448], [3.377, 5.373, 10.358], [3.011, 11.258, 9.784], [1.155, 0.667, 2.418], [0.956, 7.583, 3.119], [10.554, 9.963, 1.88], [2.593, 5.369, 5.149]], "H": [[4.966, 8.643, 9.503], [5.495, 3.381, 4.945], [5.35, 7.566, 2.271], [5.181, 0.842, 8.052], [9.824, 11.397, 9.036], [9.146, 6.203, 4.838], [4.924, 1.232, 5.513], [9.711, 8.174, 3.79], [7.001, 5.91, 3.814], [7.834, 5.443, 7.917], [7.154, 9.237, 3.969], [8.071, 1.168, 8.018], [6.223, 2.726, 8.5], [6.223, 8.45, 7.496], [4.954, 5.967, 1.14], [5.711, 6.689, 9.728], [5.371, 5.493, 5.531], [8.041, 10.631, 2.767], [6.785, 3.049, 6.564], [9.031, 8.202, 8.111], [4.497, 9.388, 11.363], [0.074, 4.358, 3.175], [7.97, 8.16, 10.223], [10.371, 8.694, 6.697], [8.71, 0.731, 10.553], [5.203, 4.338, 2.84], [8.275, 9.778, 0.374], [5.966, 10.11, 5.843], [7.206, 6.448, 6.164], [7.132, 2.743, 2.247], [10.954, 5.54, 5.154], [3.788, 3.015, 8.595], [9.541, 5.454, 2.889], [8.887, 10.377, 7.593], [3.043, 4.379, 10.004], [8.864, 0.456, 1.025], [6.634, 0.354, 0.414], [8.035, 8.901, 6.137], [7.749, 5.284, 1.25], [9.305, 7.707, 0.947], [5.703, 11.274, 3.738], [10.172, 6.346, 7.04]], "Si": [[11.351, 2.089, 2.752], [11.361, 4.131, 5.407], [2.198, 8.832, 2.246], [10.982, 10.613, 9.514], [3.858, 0.175, 8.027], [4.494, 10.62, 3.179], [6.116, 3.792, 9.533], [10.754, 5.619, 8.19], [0.2, 9.393, 6.444], [10.18, 0.199, 4.95], [10.962, 8.879, 3.4], [1.886, 6.347, 9.96], [2.35, 4.042, 3.634], [5.182, 3.026, 3.549], [9.201, 5.057, 1.5], [0.534, 10.911, 1.087], [10.008, 1.409, 10.779], [11.077, 2.968, 9.514], [0.797, 0.823, 7.453], [1.991, 7.164, 4.676], [9.592, 9.111, 0.538], [1.726, 4.627, 6.723], [4.747, 5.741, 9.095], [5.682, 1.13, 1.255], [4.371, 8.362, 3.041], [7.89, 3.354, 5.617], [8.48, 4.734, 9.067], [1.598, 6.532, 1.655], [3.472, 1.125, 5.159], [3.202, 9.345, 5.735], [2.1, 7.305, 7.713], [7.79, 5.665, 5.051], [10.259, 3.05, 0.918], [0.832, 8.467, 10.825], [2.815, 1.413, 1.956], [9.28, 11.276, 2.281], [1.49, 3.552, 0.72], [8.855, 0.317, 7.081], [3.465, 10.446, 0.045], [10.693, 5.645, 11.24], [4.848, 8.46, 8.045], [4.164, 6.295, 5.763], [7.329, 9.894, 5.29], [1.507, 10.741, 3.685], [1.779, 1.145, 10.325], [2.306, 9.833, 8.728], [7.997, 1.553, 4.106], [9.916, 2.941, 6.651], [2.535, 2.784, 7.807], [4.64, 2.875, 0.002], [3.938, 4.993, 0.692], [9.26, 7.872, 9.532]]}}, "notes_on_the_results": {"known_limit": "A later test found that the cells of amorphous Si₄₁H₃₃C₂₆ at 2.101 g/cm³ (a packing of 93) have partly unmixed. On average, H is 55% of the atoms in a cell's richer half and 14% in the other, where a random mix would give about 40% and 26%. The means over the cells may therefore depend on their size, and needn't be a uniform film's. "}, "run_times": ["melt and quenches on learned NEPs in LAMMPS, and an anneal on PET-MAD-S 1.6, 6 runs (127 to 132 atoms): 4,074 to 4,403 s each on 4 vCPUs (Intel Xeon).", "r²SCAN+rVV10 relaxation in VASP, 5 runs (127 to 132 atoms): 342 to 571 s each on 16 vCPUs (AMD EPYC, Intel Xeon).", "r²SCAN response to a field in VASP, 3 runs (127 to 129 atoms): 659 to 1,112 s each on 16 vCPUs (AMD EPYC, Intel Xeon).", "r²SCAN+rVV10 force constants in VASP, 3 runs (127 to 129 atoms): 350 to 382 s each on 16 vCPUs (AMD EPYC, Intel Xeon).", "r²SCAN+rVV10 elastic constants in VASP, 5 runs (127 to 132 atoms): 723 to 1,223 s each on 16 vCPUs (AMD EPYC).", "HSE06 levels in VASP, 3 runs (127 to 129 atoms): 106 to 156 s each on 16 vCPUs (AMD EPYC, Intel Xeon).", "r²SCAN optical spectrum in VASP, 3 runs (127 to 129 atoms): 291 to 467 s each on 16 vCPUs (AMD EPYC, Intel Xeon)."]}